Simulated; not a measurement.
{"material": "Au(111) on SrF₂(110) (fluorite structure)", "family": "metal films on oxides and halides", "design": {"metal": "Au(111)", "substrate": "SrF2(110)"}, "interface": "Au(111) on SrF₂(110) (fluorite structure)", "metal_structure": "fcc", "model": "A clean film on a clean face, at 0 K. It is strained to a common cell with at least six of its atoms to a layer, and never to a smaller one or a multiple of that, even where the two lattices match, so it usually meets the face at many different sites. The work of adhesion is the work to part them, or twice the metal's surface energy if that is less. The contact angle follows from it by the Young–Dupré equation.", "method": "r²SCAN+rVV10 with PAW at 450 eV, in the DFT code. The learned potential PET-MAD searched for the face's reconstruction and the film's placing, and DFT relaxed the lowest that it found, with the ceramic's lower half held and the film's outer layers rigid. There is no dipole correction. Each material's crystal and surface energy, and an insulator's band edges, were calculated once beforehand, and aren't among this design's timed runs.", "check_against_measurements": {"summary": "The work of adhesion was compared with published wetting, mostly read at second hand (Harding 1970, Ogino 1973, Li 1992, Gladkikh 2015, and others). Nearly all is of liquid drops, whose works were divided by 0.78, the median ratio of the liquids' measured tensions to the calculated surface energies. On 46 pairs, changes were 0.73 J/m² off, against 0.84 for predicting none, but changes of substrate alone were no better than predicting none, and Fe, Co and Ni on silica came out about 1 J/m² too low. So the least change is supported only for a change of metal. A single contact angle, fitted to all pairs, does better, at 0.60. Pairs that reacted in the laboratory were left out, though some are allowed here, such as Ti on MgO. The angle was not scored, and the height and the barrier are unchecked. Three pairs that were found later, on Y₂O₃ and BaTiO₃, were missed by 0.4 to 0.6 J/m², and leave those figures nearly as they are. Only 16 of the listed crystals were compared, so the rest are unchecked, as are films of Sb, Bi and compounds.", "properties": {"work of adhesion": {"bar": "missed, with an error in a change of 0.73 J/m² where at most 0.45 was allowed, and 73% of signs right where 80% were needed", "least_change_taken_as_resolved": "0.8 J/m²"}}, "failed": {"a work of adhesion's change between two substrates": "an error in a change of 0.68 J/m², against a bar of 0.45 and 0.60 for predicting no change"}}, "work_of_adhesion_J_per_m2": 0.45, "work_to_part_J_per_m2": 0.45, "work_to_part_before_sides_relax_J_per_m2": 0.46, "work_to_part_by_PET_MAD_J_per_m2": 0.17, "given_back_as_sides_relax_J_per_m2": {"film": 0.01, "ceramic": 0.0}, "contact_angle_degrees": 129, "metal_surface_energy_J_per_m2": 1.22, "ceramic_surface_energy_mean_of_both_faces_J_per_m2": 0.75, "first_layer_above_highest_ceramic_atom_angstrom": 2.87, "first_layer_to_nearest_ceramic_atom": {"Au–F": {"least_angstrom": 2.84, "mean_angstrom": 3.28, "film_atoms": 16, "film_atoms_near_the_least": 5, "near_means_within_angstrom": 0.35}, "Au–Sr": {"least_angstrom": 3.15, "mean_angstrom": 3.68, "film_atoms": 16, "film_atoms_near_the_least": 7, "near_means_within_angstrom": 0.35}}, "in_the_top_angstrom_of_a_cell_of_the_bare_face": "2 F and 1 Sr", "area_angstrom2": 117.4, "film_principal_strains": [0.0144, -0.0061], "angle_as_laid_between_film_shortest_in_plane_bond_and_face_shortest_repeat_degrees": 29.5, "k_mesh": [5, 2, 1], "electron_barrier_with_HSE06_edges_eV": 5.08, "ceramic_HSE06_gap_on_its_mesh_eV": 9.11, "barrier_range_over_the_middle_atoms_eV": 0.26, "barrier_definition": "The bulk's HSE06 conduction edge, lined up on the electrostatic potential at the slab's middle atoms, less the slab's r²SCAN+rVV10 Fermi level. The range is the span of those atoms' line-ups. That span is between single sites of a thin, relaxed slab, and isn't the mean's error. In 173 test designs the innermost atoms alone moved the mean by at most about 0.25 eV.", "bulk_HSE06_and_r2SCAN_edges_seconds_on_16_CPUs": 8, "structure_relaxed_by_PET_MAD": {"cell_angstrom": [[0.0, 5.763, 0.0], [-20.376, 0.0, 0.0], [0.0, 0.0, 29.441]], "elements": ["F", "F", "F", "F", "F", "Sr", "Sr", "Sr", "Sr", "Sr", "F", "F", "F", "F", "F", "F", "F", "F", "F", "F", "Sr", "Sr", "Sr", "Sr", "Sr", "F", "F", "F", "F", "F", "F", "F", "F", "F", "F", "Sr", "Sr", "Sr", "Sr", "Sr", "F", "F", "F", "F", "F", "F", "F", "F", "F", "F", "Sr", "Sr", "Sr", "Sr", "Sr", "F", "F", "F", "F", "F", "F", "F", "F", "F", "F", "Sr", "Sr", "Sr", "Sr", "Sr", "F", "F", "F", "F", "F", "Au", "Au", "Au", "Au", "Au", "Au", "Au", "Au", "Au", "Au", "Au", "Au", "Au", "Au", "Au", "Au", "Au", "Au", "Au", "Au", "Au", "Au", "Au", "Au", "Au", "Au", "Au", "Au", "Au", "Au", "Au", "Au", "Au", "Au", "Au", "Au", "Au", "Au", "Au", "Au", "Au", "Au", "Au", "Au", "Au", "Au", "Au", "Au", "Au", "Au", "Au", "Au", "Au", "Au", "Au", "Au", "Au", "Au", "Au", "Au", "Au", "Au", "Au", "Au"], "positions_angstrom": [[-14.263, 4.409, 5.5], [-10.188, 4.409, 5.5], [-6.113, 4.409, 5.5], [-2.037, 4.409, 5.5], [-18.338, 4.409, 5.5], [-16.302, 0.003, 5.627], [-12.226, 0.003, 5.627], [-8.151, 0.003, 5.627], [-4.076, 0.003, 5.627], [-0.001, 0.003, 5.627], [-14.263, 1.361, 5.502], [-10.187, 1.361, 5.502], [-6.112, 1.361, 5.502], [-2.037, 1.361, 5.502], [-18.338, 1.361, 5.502], [-16.302, 1.444, 7.546], [-12.226, 1.444, 7.546], [-8.151, 1.444, 7.546], [-4.076, 1.444, 7.546], [-0.001, 1.444, 7.546], [-14.266, 2.885, 7.472], [-10.191, 2.885, 7.472], [-6.116, 2.885, 7.472], [-2.04, 2.885, 7.472], [-18.342, 2.885, 7.472], [-16.302, 4.322, 7.543], [-12.226, 4.322, 7.543], [-8.151, 4.322, 7.543], [-4.076, 4.322, 7.543], [-0.001, 4.322, 7.543], [-14.264, 4.322, 9.581], [-10.188, 4.322, 9.581], [-6.113, 4.322, 9.581], [-2.038, 4.322, 9.581], [-18.339, 4.322, 9.581], [-16.301, 0.0, 9.581], [-12.226, 0.0, 9.581], [-8.151, 0.0, 9.581], [-4.075, 0.0, 9.581], [0.0, 0.0, 9.581], [-14.264, 1.441, 9.581], [-10.188, 1.441, 9.581], [-6.113, 1.441, 9.581], [-2.038, 1.441, 9.581], [-18.339, 1.441, 9.581], [-16.304, 1.44, 11.614], [-12.219, 1.44, 11.621], [-8.152, 1.436, 11.635], [-4.081, 1.439, 11.618], [-20.375, 1.439, 11.613], [-14.267, 2.882, 11.695], [-10.191, 2.88, 11.714], [-6.111, 2.88, 11.71], [-2.037, 2.881, 11.694], [-18.34, 2.882, 11.699], [-16.303, 4.322, 11.612], [-12.218, 4.32, 11.619], [-8.152, 4.321, 11.633], [-4.082, 4.32, 11.616], [-20.375, 4.322, 11.612], [-14.269, 4.382, 13.661], [-10.197, 4.377, 13.713], [-6.101, 4.376, 13.702], [-2.029, 4.381, 13.66], [-18.338, 4.384, 13.671], [-16.305, 5.763, 13.557], [-12.24, 5.762, 13.566], [-8.149, 5.759, 13.585], [-4.064, 5.76, 13.564], [-0.001, 5.763, 13.558], [-14.27, 1.375, 13.661], [-10.197, 1.375, 13.71], [-6.103, 1.374, 13.701], [-2.033, 1.375, 13.66], [-18.341, 1.376, 13.673], [-20.835, 7.199, 16.762], [-38.664, 5.748, 16.737], [-25.942, 7.199, 16.684], [-23.383, 5.753, 16.777], [-20.835, 10.065, 16.76], [-38.662, 8.629, 16.676], [-31.007, 7.2, 16.674], [-28.477, 5.755, 16.828], [-25.942, 10.074, 16.683], [-23.397, 8.634, 16.712], [-36.116, 7.2, 16.755], [-33.567, 5.752, 16.786], [-31.008, 10.073, 16.673], [-28.478, 8.638, 16.736], [-36.116, 10.065, 16.756], [-33.554, 8.635, 16.714], [-21.706, 8.628, 19.176], [-39.518, 7.191, 19.162], [-26.788, 8.63, 19.149], [-24.251, 7.194, 19.158], [-21.692, 5.747, 19.187], [-39.518, 10.064, 19.16], [-31.875, 8.63, 19.133], [-29.341, 7.197, 19.182], [-26.771, 5.748, 19.171], [-24.251, 10.065, 19.157], [-36.982, 8.629, 19.168], [-34.422, 7.194, 19.18], [-31.863, 5.748, 19.15], [-29.341, 10.064, 19.181], [-36.972, 5.747, 19.173], [-34.422, 10.065, 19.179], [-22.547, 10.065, 21.574], [-20.0, 8.624, 21.574], [-27.641, 10.065, 21.574], [-25.094, 8.624, 21.574], [-22.547, 7.184, 21.574], [-20.0, 5.743, 21.574], [-32.735, 10.065, 21.574], [-30.188, 8.624, 21.574], [-27.641, 7.184, 21.574], [-25.094, 5.743, 21.574], [-37.83, 10.065, 21.574], [-35.282, 8.624, 21.574], [-32.735, 7.184, 21.574], [-30.188, 5.743, 21.574], [-37.83, 7.184, 21.574], [-35.282, 5.743, 21.574], [-20.849, 7.184, 23.941], [-38.678, 5.743, 23.941], [-25.943, 7.184, 23.941], [-23.396, 5.743, 23.941], [-20.849, 10.065, 23.941], [-38.678, 8.624, 23.941], [-31.037, 7.184, 23.941], [-28.49, 5.743, 23.941], [-25.943, 10.065, 23.941], [-23.396, 8.624, 23.941], [-36.132, 7.184, 23.941], [-33.584, 5.743, 23.941], [-31.037, 10.065, 23.941], [-28.49, 8.624, 23.941], [-36.132, 10.065, 23.941], [-33.584, 8.624, 23.941]]}, "structure_relaxed_by_DFT": {"cell_angstrom": [[0.0, 5.763, 0.0], [-20.376, 0.0, 0.0], [0.0, 0.0, 29.441]], "elements": ["F", "F", "F", "F", "F", "Sr", "Sr", "Sr", "Sr", "Sr", "F", "F", "F", "F", "F", "F", "F", "F", "F", "F", "Sr", "Sr", "Sr", "Sr", "Sr", "F", "F", "F", "F", "F", "F", "F", "F", "F", "F", "Sr", "Sr", "Sr", "Sr", "Sr", "F", "F", "F", "F", "F", "F", "F", "F", "F", "F", "Sr", "Sr", "Sr", "Sr", "Sr", "F", "F", "F", "F", "F", "F", "F", "F", "F", "F", "Sr", "Sr", "Sr", "Sr", "Sr", "F", "F", "F", "F", "F", "Au", "Au", "Au", "Au", "Au", "Au", "Au", "Au", "Au", "Au", "Au", "Au", "Au", "Au", "Au", "Au", "Au", "Au", "Au", "Au", "Au", "Au", "Au", "Au", "Au", "Au", "Au", "Au", "Au", "Au", "Au", "Au", "Au", "Au", "Au", "Au", "Au", "Au", "Au", "Au", "Au", "Au", "Au", "Au", "Au", "Au", "Au", "Au", "Au", "Au", "Au", "Au", "Au", "Au", "Au", "Au", "Au", "Au", "Au", "Au", "Au", "Au", "Au", "Au"], "positions_angstrom": [[-14.263, 4.409, 5.5], [-10.188, 4.409, 5.5], [-6.113, 4.409, 5.5], [-2.037, 4.409, 5.5], [-18.338, 4.409, 5.5], [-16.302, 0.003, 5.627], [-12.226, 0.003, 5.627], [-8.151, 0.003, 5.627], [-4.076, 0.003, 5.627], [-0.001, 0.003, 5.627], [-14.263, 1.361, 5.502], [-10.187, 1.361, 5.502], [-6.112, 1.361, 5.502], [-2.037, 1.361, 5.502], [-18.338, 1.361, 5.502], [-16.302, 1.444, 7.546], [-12.226, 1.444, 7.546], [-8.151, 1.444, 7.546], [-4.076, 1.444, 7.546], [-0.001, 1.444, 7.546], [-14.266, 2.885, 7.472], [-10.191, 2.885, 7.472], [-6.116, 2.885, 7.472], [-2.04, 2.885, 7.472], [-18.342, 2.885, 7.472], [-16.302, 4.322, 7.543], [-12.226, 4.322, 7.543], [-8.151, 4.322, 7.543], [-4.076, 4.322, 7.543], [-0.001, 4.322, 7.543], [-14.264, 4.322, 9.581], [-10.188, 4.322, 9.581], [-6.113, 4.322, 9.581], [-2.038, 4.322, 9.581], [-18.339, 4.322, 9.581], [-16.301, 0.0, 9.581], [-12.226, 0.0, 9.581], [-8.151, 0.0, 9.581], [-4.075, 0.0, 9.581], [0.0, 0.0, 9.581], [-14.264, 1.441, 9.581], [-10.188, 1.441, 9.581], [-6.113, 1.441, 9.581], [-2.038, 1.441, 9.581], [-18.339, 1.441, 9.581], [-16.305, 1.444, 11.6], [-12.218, 1.446, 11.602], [-8.152, 1.443, 11.616], [-4.082, 1.446, 11.599], [-20.372, 1.444, 11.601], [-14.269, 2.881, 11.664], [-10.191, 2.88, 11.673], [-6.109, 2.88, 11.672], [-2.033, 2.881, 11.663], [-18.339, 2.881, 11.668], [-16.305, 4.318, 11.6], [-12.218, 4.315, 11.601], [-8.152, 4.317, 11.616], [-4.083, 4.315, 11.599], [-20.373, 4.318, 11.601], [-14.267, 4.38, 13.635], [-10.199, 4.378, 13.687], [-6.1, 4.378, 13.68], [-2.037, 4.381, 13.634], [-18.339, 4.381, 13.659], [-16.301, 5.763, 13.525], [-12.244, 5.762, 13.521], [-8.148, 5.761, 13.537], [-4.058, 5.762, 13.519], [-0.001, 5.763, 13.527], [-14.265, 1.382, 13.634], [-10.198, 1.38, 13.685], [-6.101, 1.38, 13.678], [-2.038, 1.382, 13.634], [-18.338, 1.385, 13.661], [-20.831, 7.192, 16.592], [-38.661, 5.743, 16.548], [-25.928, 7.191, 16.504], [-23.364, 5.744, 16.613], [-20.831, 10.06, 16.589], [-38.663, 8.624, 16.46], [-31.02, 7.191, 16.494], [-28.47, 5.747, 16.682], [-25.928, 10.065, 16.502], [-23.382, 8.626, 16.507], [-36.115, 7.191, 16.583], [-33.576, 5.745, 16.628], [-31.02, 10.066, 16.492], [-28.479, 8.629, 16.556], [-36.115, 10.061, 16.579], [-33.573, 8.626, 16.517], [-21.707, 8.627, 18.945], [-39.509, 7.194, 18.929], [-26.785, 8.628, 18.917], [-24.247, 7.196, 18.926], [-21.683, 5.744, 18.965], [-39.51, 10.058, 18.928], [-31.881, 8.628, 18.898], [-29.346, 7.2, 18.954], [-26.757, 5.746, 18.948], [-24.247, 10.056, 18.925], [-36.991, 8.627, 18.93], [-34.424, 7.196, 18.954], [-31.857, 5.746, 18.924], [-29.346, 10.055, 18.953], [-36.974, 5.744, 18.945], [-34.424, 10.057, 18.953], [-22.55, 10.067, 21.274], [-20.003, 8.626, 21.274], [-27.644, 10.067, 21.274], [-25.097, 8.626, 21.274], [-22.55, 7.186, 21.274], [-20.003, 5.745, 21.274], [-32.738, 10.067, 21.274], [-30.191, 8.626, 21.274], [-27.644, 7.186, 21.274], [-25.097, 5.745, 21.274], [-37.832, 10.067, 21.274], [-35.285, 8.626, 21.274], [-32.738, 7.186, 21.274], [-30.191, 5.745, 21.274], [-37.832, 7.186, 21.274], [-35.285, 5.745, 21.274], [-20.852, 7.186, 23.642], [-38.681, 5.745, 23.642], [-25.946, 7.186, 23.642], [-23.399, 5.745, 23.642], [-20.852, 10.067, 23.642], [-38.681, 8.626, 23.642], [-31.04, 7.186, 23.642], [-28.493, 5.745, 23.642], [-25.946, 10.067, 23.642], [-23.399, 8.626, 23.642], [-36.134, 7.186, 23.642], [-33.587, 5.745, 23.642], [-31.04, 10.067, 23.642], [-28.493, 8.626, 23.642], [-36.134, 10.067, 23.642], [-33.587, 8.626, 23.642]]}, "run_times": ["search of a film's placings with PET-MAD (139 atoms): 66 s on 16 vCPUs (AMD EPYC).", "r²SCAN+rVV10 relaxation of a slab, 5 runs (64 to 139 atoms): 68 to 1,642 s each on 16 vCPUs (AMD EPYC, Intel Xeon).", "r²SCAN+rVV10 levels of a slab (139 atoms): 198 s on 16 vCPUs (AMD EPYC)."]}